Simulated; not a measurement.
{"formula": "Mn2PdPt5", "space_group": "Pbam", "property": "plasma frequency and Fermi velocity", "method": {"name": "r²SCAN", "program": "The DFT code and BoltzTraP2 26.3.1", "known_error": "In our tests on 28 metals, its plasma frequencies missed the measured ones by 13% in the median and were mostly too high, most of all in the magnets Fe and FeSn, at 1.7 and 2.6 times the measured."}, "notes": ["BoltzTraP2 interpolated the bands from 14432 irreducible k-points. The sums over the Fermi surface are at 300 K, without spin–orbit coupling. The plasma frequency is Drude's, unscreened. All electrons are taken to have one mean free path λ, which isn't calculated. Correlations that make electrons heavier are left out.", "These are the figures of the magnetic order that is given, and can change much with that order.", "The remaining notes are on the crystal's structure and ground state.", "r²SCAN can give a metal moments that are too large, or that the real one lacks, and can choose the wrong order."], "values": {"plasma_frequency_eV": 5.28, "rms_fermi_velocity_1e5_m_per_s": 4.63, "resistivity_times_mean_free_path_1e-16_ohm_m2": 9.38, "lowest_plasma_frequency_eV": 5.14, "highest_plasma_frequency_eV": 5.43, "resistivity_times_mean_free_path_along_best_axis_1e-16_ohm_m2": 8.99, "resistivity_times_mean_free_path_along_worst_axis_1e-16_ohm_m2": 9.61, "spin_polarisation_of_current_percent": 19}, "structure": {"cell": {"a": 5.525, "b": 11.045, "c": 3.908}, "sites": [["Mn", "4g", 0.2476, 0.1247, 0], ["Pd", "2b", 0, 0, 0.5], ["Pt", "2d", 0, 0.5, 0.5], ["Pt", "4g", 0.2478, 0.3746, 0], ["Pt", "4h", 0.0048, 0.7495, 0.5]], "relaxed_in": "r²SCAN", "starting_structure": "a calculated one from the Alexandria database"}, "ground_state": {"method": "r²SCAN", "program": "dft", "energy_above_hull_meV_per_atom": 0, "magnetic_order": "ferromagnetic"}, "notes_on_the_results": {"notes": ["The plasma frequency is 5.43 eV along a, 5.27 along b and 5.14 along c, with a root mean square of 5.28.", "The resistivity times λ is 8.99 × 10⁻¹⁶ Ω m² along a, 9.57 along c and 9.61 along b, with a harmonic mean of 9.38.", "The mean plasma frequency is 4.08 eV for the majority spin and 3.36 eV for the minority spin, which add in squares. In these sums the two spins have 0.42 and 0.33 states per eV and atom, with root-mean-square velocities of 4.77 and 4.44 × 10⁵ m/s. With one relaxation time, the current's spin polarisation is 19%, in favour of the majority spin."]}, "run_times": {"this_property": ["r²SCAN single point with band energies, 121 runs (16 atoms, 448 k-points, spin-polarised): from 31 s (bands at 203 k-points) to 3.8 min (bands at 160 k-points) on 16 vCPUs, summing to 1.9 h.", "BoltzTraP2, band interpolation and Boltzmann transport, 5 runs (16 atoms): from 9 s (24 bands, 64 irreducible k-points) to 51 s (25 bands, 2,652 irreducible k-points) on 4 vCPUs (Intel Xeon), summing to 1.8 min.", "BoltzTraP2, band interpolation and Boltzmann transport, 2 runs (16 atoms, 25 bands): 3.5 min (7,191 irreducible k-points) and 14 min (14,432 irreducible k-points) on 32 vCPUs.", "Together these used 40 vCPU-hours."]}}